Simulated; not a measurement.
{"formula": "Ba6Nb5S17", "space_group": "P1", "property": "band gap and magnetic moments under pressure", "method": {"name": "r²SCAN+rVV10, from cells of slightly less and more volume with the shape and atoms relaxed, at 0 K", "program": "dft", "known_error": "In our tests of r²SCAN on nine mostly stiff crystals without moments, the gap's dE/d ln V was on average 1.0 eV from the measured one and its dE/dP 7 meV per GPa, though a soft crystal's error per GPa can be many times that, and those tests say nothing of a magnet's slopes."}, "notes": ["The remaining notes are on the crystal's structure and ground state.", "r²SCAN+rVV10 can choose the wrong magnetic order, or give one to a crystal that really has none."], "caution": "Some of these results are doubtful; see the notes after them.", "values": {"gap_slope_with_pressure_meV_per_GPa": -27.4, "gap_slope_with_log_volume_eV": 1.23, "least_direct_gap_slope_with_log_volume_eV": 1.4, "log_moment_slope_with_log_volume": null, "hydrostatic_bulk_modulus_GPa": 44.7}, "structure": {"cell": {"a": 8.772, "b": 8.949, "c": 8.915, "alpha": 83.53, "beta": 82.62, "gamma": 84.69}, "sites": [["Ba", "1a", 0, 0, 0], ["Ba", "1a", 0.1486, 0.8399, 0.5011], ["Ba", "1a", 0.3308, 0.3667, 0.331], ["Ba", "1a", 0.494, 0.175, 0.8656], ["Ba", "1a", 0.6635, 0.6719, 0.6834], ["Ba", "1a", 0.8201, 0.519, 0.178], ["Nb", "1a", 0.0838, 0.4223, 0.7559], ["Nb", "1a", 0.2454, 0.6074, 0.9166], ["Nb", "1a", 0.4342, 0.7804, 0.118], ["Nb", "1a", 0.7703, 0.0938, 0.3866], ["Nb", "1a", 0.9028, 0.2568, 0.5981], ["S", "1a", 0.0051, 0.1944, 0.3319], ["S", "1a", 0.1616, 0.3425, 0.0069], ["S", "1a", 0.1564, 0.6768, 0.1708], ["S", "1a", 0.1719, 0.173, 0.6564], ["S", "1a", 0.3074, 0.0102, 0.1761], ["S", "1a", 0.3367, 0.8517, 0.8208], ["S", "1a", 0.3368, 0.5097, 0.6668], ["S", "1a", 0.494, 0.6827, 0.3541], ["S", "1a", 0.498, 0.5222, 0.0068], ["S", "1a", 0.643, 0.1889, 0.1839], ["S", "1a", 0.642, 0.3196, 0.519], ["S", "1a", 0.6676, 0.8534, 0.0056], ["S", "1a", 0.8039, 0.0047, 0.6632], ["S", "1a", 0.8262, 0.3257, 0.8549], ["S", "1a", 0.8303, 0.8468, 0.3404], ["S", "1a", 0.9847, 0.6752, 0.8395], ["S", "1a", 0.9811, 0.5141, 0.5091]], "relaxed_in": "r²SCAN+rVV10", "starting_structure": "a calculated one from the Materials Project"}, "ground_state": {"method": "r²SCAN+rVV10", "program": "dft", "energy_above_hull_meV_per_atom": 24, "band_gap_eV": 0.15, "magnetic_order": "antiferromagnetic", "kind_of_order_is_decided_in_this_method": false}, "notes_on_the_results": {"notes": ["Those differ slightly, which adds to the error of any difference between the runs, and can by itself fail a check.", "With 1% less and more volume (steps of 0.01 in ln V), and the shape and atoms relaxed, in the same magnetic order, the pressure changes by +0.47 and −0.43 GPa, which is a bulk modulus of 44.7 GPa. Each 1% of volume changes a by 0.23%, b by 0.37% and c by 0.39%, and the angles too.", "The r²SCAN+rVV10 gap changes by −12 meV when squeezed and by +13 meV when stretched, so dE/d ln V is 1.23 eV and dE/dP is −27.4 meV per GPa.", "The least direct gap changes by −14 meV when squeezed and by +14 meV when stretched, so its dE/d ln V is 1.40 eV and its dE/dP is −31.4 meV per GPa.", "The moments are too weak for a slope, at 0.039 μB per atom. From the squeezed cell to the stretched one, the integral of the spin density's size is 0.038, 0.039 and 0.039 μB per atom.", "The remaining notes are on the crystal's structure and ground state.", "In r²SCAN+rVV10, a gap as narrow as this crystal's is often half the real one, or less."]}, "run_times": {"this_property": ["r²SCAN+rVV10 relaxation in a fixed cell, 6 runs (56 atoms, 48 k-points, spin-polarised): from 2.1 min (1 step) to 7.1 min (6 steps) on 16 vCPUs (AMD EPYC), summing to 30 min.", "r²SCAN+rVV10 relaxation in a fixed cell, 5 runs (56 atoms, 48 k-points, spin-polarised): from 67 min to 1.7 h (both of those: 12 steps) on 16 vCPUs, summing to 7.3 h.", "r²SCAN+rVV10 single point with band energies, 3 runs (56 atoms, 48 k-points, bands at 72 k-points, spin-polarised): 5.5 to 8.7 min each on 16 vCPUs, summing to 20 min.", "Together these used 130 vCPU-hours."]}}